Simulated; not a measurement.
{"formula": "ZnBe3O4", "space_group": "I-42m", "property": "piezoelectric response", "method": {"name": "r²SCAN, from the Berry phases and stresses of strained cells, the Born charges and the vibrations at Γ, at 0 K", "program": "dft", "known_error": "In our tests of r²SCAN on three crystals like wurtzite, d₃₃ was 2 to 20% from the measured one, and a soft crystal's coefficients, or those whose electrons' and atoms' parts largely cancel, can be much further off."}, "notes": ["The coefficients are the independent ones of one domain, in Voigt's notation, with x along a and y in the plane of a and b. e is for a held strain, and d for a free crystal. Both change sign in the inverted crystal.", "The remaining notes are on the crystal's structure and ground state.", "The gap in r²SCAN is typically 20 to 30% too narrow, by our tests."], "structure": {"cell": {"a": 4.021, "c": 7.839}, "sites": [["Zn", "2a", 0, 0, 0], ["Be", "2b", 0, 0, 0.5], ["Be", "4d", 0, 0.5, 0.25], ["O", "8i", 0.2209, 0.2209, 0.3631]], "relaxed_in": "r²SCAN", "starting_structure": "a calculated one from the Materials Project"}, "values": {"largest_longitudinal_e_C_per_m2": 0.31, "largest_longitudinal_d_pC_per_N": 1.0, "largest_shear_d_pC_per_N": 1.9, "size_of_hydrostatic_d_pC_per_N": 0.0, "largest_longitudinal_g_mV_m_per_N": 13.9, "largest_thickness_coupling_k2_percent": 0.3, "largest_shear_thickness_coupling_k2_percent": 0.7, "largest_clamped_film_e31f_C_per_m2": 0.3, "largest_harvesting_figure_GPa": 1.3, "e_C_per_m2": {"e14": -0.25, "e36": -0.3}, "d_pC_per_N": {"d14": -1.6, "d36": -1.9}, "elastic_constants_GPa": {"C11": 313, "C12": 151, "C13": 155, "C33": 276, "C44": 156, "C66": 155}}, "ground_state": {"method": "r²SCAN", "program": "dft", "energy_above_hull_meV_per_atom": 83, "magnetic_order": "none"}, "notes_on_the_results": {"notes": ["The longitudinal e is largest in size along (x, y, z) = (0.58, 0.58, 0.58), at −0.31 C/m². Of that, +0.73 comes from the electrons with the atoms held, and −1.04 from the atoms' shifts.", "A plate's most nearly longitudinal thickness vibration has a coupling k² of up to 0.3%, with the plate's normal along (x, y, z) = (0.57, 0.57, 0.59). Along it, the static permittivity with the cell held is 8.0, and the stiffness against stretching is 410 GPa. A shear thickness vibration's k² is up to 0.7%, with the normal along (x, y, z) = (0.70, 0.00, 0.71). Its motion is along (x, y, z) = (0.00, 1.00, 0.00), with an e of 0.27 C/m² in size and a stiffness at zero field of 156 GPa. The static permittivity along that normal is 7.9.", "In a film that its substrate holds in the plane, the transverse coefficient e₃₁,f, which is the charge on its faces for a stretch in the plane, is up to 0.30 C/m² in size, with the film's normal along c. With that normal, e₃₁,f is −0.30 C/m² for a stretch along (x, y, z) = (0.71, 0.71, 0.00), against +0.30 for one across that. Of the −0.30, +0.64 comes from the electrons with the atoms held, and −0.94 from the atoms' shifts, to which the vibration at 263 cm⁻¹ (54% Zn, 31% O and 14% Be, by kinetic energy) gives −0.52. The harvesting figure e₃₁,f²/ε is up to 1.3 GPa, with the normal along c, where the film's relative permittivity is 7.7.", "In size, the largest longitudinal d is 1.0 pC/N, along (x, y, z) = (0.58, 0.58, 0.58). The largest voltage coefficient g of a plate with electrodes on its faces, which is d over the free crystal's permittivity, both along its normal, is 13.9 mV m/N, along (x, y, z) = (0.58, 0.58, 0.58). The largest shear coefficient of any cut is 1.9 pC/N in size, with the field along c, and the shear in the plane normal to the field. The crystal isn't polar, so an equal pressure on all sides gives no polarisation."]}, "run_times": {"this_property": ["r²SCAN DFPT Γ-point phonons, permittivity and Born charges with their ground state (8 atoms, 128 k-points, further k-points of its own for the field's response): 22 s on 4 vCPUs (AMD EPYC).", "r²SCAN single point with Berry-phase polarisation, 5 runs (8 atoms, 6×6×6 k-mesh): 5 to 8 s each on 4 vCPUs (AMD EPYC), summing to 33 s.", "Together these used 3.7 vCPU-minutes."]}}